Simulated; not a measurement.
{"formula": "Sr3CaMnO6", "space_group": "R-3c", "property": "band gap and magnetic moments under pressure", "method": {"name": "r²SCAN+U (U = 1.7 eV on Mn), from cells of slightly less and more volume with the shape and atoms relaxed, at 0 K", "program": "dft", "known_error": "In our tests of r²SCAN on nine mostly stiff crystals without moments, the gap's dE/d ln V was on average 1.0 eV from the measured one and its dE/dP 7 meV per GPa, though a soft crystal's error per GPa can be many times that, and those tests say nothing of a magnet's slopes."}, "notes": ["The remaining notes are on the crystal's structure and ground state.", "In our tests on oxides, the gap in r²SCAN with a U missed measured ones by 0.5 eV on average, and was about as often too wide as too narrow.", "r²SCAN+U can choose the wrong magnetic order, or give one to a crystal that really has none."], "structure": {"cell": {"a": 9.634, "c": 11.371}, "sites": [["Sr", "18e", 0.3643, 0, 0.25], ["Ca", "6a", 0, 0, 0.25], ["Mn", "6b", 0, 0, 0], ["O", "36f", 0.0217, 0.1733, 0.3988]], "relaxed_in": "r²SCAN+U (U = 1.7 eV on Mn)", "starting_structure": "a guess, made by putting other elements into another crystal's structure, and relaxing or resizing it with learned potentials"}, "values": {"gap_slope_with_pressure_meV_per_GPa": 32.0, "gap_slope_with_log_volume_eV": -3.62, "least_direct_gap_slope_with_log_volume_eV": -2.89, "log_moment_slope_with_log_volume": 0.35, "hydrostatic_bulk_modulus_GPa": 113}, "ground_state": {"method": "r²SCAN+U", "program": "dft", "energy_above_hull_meV_per_atom": 0, "band_gap_eV": 2.94, "magnetic_order": "antiferromagnetic"}, "notes_on_the_results": {"notes": ["With 2% less and more volume (steps of 0.02 in ln V), and the shape and atoms relaxed, in the same magnetic order, the pressure changes by +2.37 and −2.16 GPa, which is a bulk modulus of 113 GPa. Each 1% of volume changes a by 0.36% and c by 0.28%.", "The r²SCAN+U gap changes by +73 meV when squeezed and by −72 meV when stretched, so dE/d ln V is −3.62 eV and dE/dP is 32.0 meV per GPa.", "The least direct gap changes by +58 meV when squeezed and by −57 meV when stretched, so its dE/d ln V is −2.89 eV and its dE/dP is 25.5 meV per GPa.", "The integral of the spin density's size, which is 0.32 μB per atom, changes by −0.70% when squeezed and by +0.71% when stretched, so d ln m/d ln V is 0.35."]}, "run_times": {"this_property": ["r²SCAN+U relaxation in a fixed cell, 5 runs (22 atoms, 128 k-points, spin-polarised): from 13 s (1 step) to 43 s (4 steps) on 16 vCPUs (AMD EPYC), summing to 2.3 min.", "r²SCAN+U single point with band energies, 3 runs (22 atoms, 128 k-points, bands at 28 k-points, spin-polarised): 18 to 21 s each on 16 vCPUs (AMD EPYC), summing to 59 s.", "Together these used 53 vCPU-minutes."]}}